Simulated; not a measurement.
{"formula": "Ag4TiTe4", "space_group": "I-42m", "property": "relaxed structure and formation energy", "method": {"name": "r²SCAN+rVV10", "program": "dft"}, "notes": ["A learned potential took the relaxation's first steps, and DFT finished it. No distortion of lower symmetry was looked for, except any that an order of spins or orbitals brings, so the crystal may be unstable against one.", "The values with spin–orbit coupling rest on a further run, with no atom moved. All the others leave it out.", "The hull is built from a list of measured and predicted phases of these elements, in the same method. Most of those were relaxed by a learned potential and then loosely by DFT, which in a few left the potential's cell as it was.", "In our tests the cohesive energies of 22 transition metals missed by 0.4 eV per atom on average, and a compound carries its elements' errors in proportion.", "A label such as Ag1 counts that element's sites, in the structure's order.", "The formation energy is relative to fcc Ag, ω-Ti (lower in r²SCAN+rVV10 than its usual form) and trigonal Te.", "Our list of phases has no other structure of this formula, so none was compared.", "r²SCAN+rVV10 puts Cu's and Ag's filled d levels too high, so such a compound's gap is typically 0.6 to 1.1 eV too narrow, and can close.", "With spin–orbit coupling a gap in r²SCAN+rVV10 is usually too narrow, so it needn't be nearer the real one than the gap without."], "structure": {"cell": {"a": 6.408, "c": 12.61}, "sites": [["Ag", "4c", 0, 0.5, 0], ["Ag", "4e", 0, 0, 0.2505], ["Ti", "2a", 0, 0, 0], ["Te", "8i", 0.2428, 0.2428, 0.1226]], "relaxed_in": "r²SCAN+rVV10", "before_relaxation": {"source": "a calculated one, made by putting other elements into a structure from the Materials Project or the Crystallography Open Database and relaxing it with the learned potential PET-OMat", "space_group": "I-42m", "cell": {"a": 6.519, "c": 12.743}, "sites": [["Ag", "4c", 0, 0.5, 0], ["Ag", "4e", 0, 0, 0.2501], ["Ti", "2a", 0, 0, 0], ["Te", "8i", 0.2406, 0.2406, 0.1214]]}}, "values": {"formation_energy_eV_per_atom": -0.279, "energy_above_hull_meV_per_atom": 52, "cohesive_energy_eV_per_atom": 3.35, "band_gap_eV": 1.12, "gap_is_direct": false, "least_direct_gap_eV": 1.33, "density_g_per_cm3": 6.35, "volume_Å3_per_atom": 28.77, "magnetic_order": "none", "formation_energy_with_spin_orbit_eV_per_atom": -0.272, "band_gap_with_spin_orbit_eV": 1.02, "least_direct_gap_with_spin_orbit_eV": 1.23, "dimensions_of_bonding": 3, "is_polar": false, "nearest_neighbours_Å": {"Ti–Te": 2.69, "Ag–Te": 2.73}, "neighbours": {"Ag1": "4 Te at 2.74 Å and 2 Ti at 3.20 Å [AgTe₄ tetrahedron]", "Ag2": "4 Te (2 at 2.73 and 2 at 2.83 Å) and 1 Ti at 3.16 Å [AgTe₄ tetrahedron]", "Ti": "4 Te at 2.69 Å and 6 Ag (2 at 3.16 and 4 at 3.20 Å) [TiTe₄ tetrahedron]", "Te": "1 Ti at 2.69 Å and 4 Ag (1 at 2.73, 2 at 2.74 and 1 at 2.83 Å)"}, "lowest_mixture_of_other_formulas": [{"formula": "Ag2Te", "space_group": "P2_1/c", "share_of_atoms": 0.667, "formation_energy_eV_per_atom": -0.081, "structure_is_from": "the Materials Project"}, {"formula": "TiTe2", "space_group": "P-3m1", "share_of_atoms": 0.333, "formation_energy_eV_per_atom": -0.83, "structure_is_from": "the Materials Project"}], "energy_above_that_mixture_meV_per_atom": 52}, "notes_on_the_results": {"notes": ["Through its 4 Te, Ag1 shares edges with 2 Ti, and corners with 12 Ag (Ag–Te–Ag 107 to 111°). Through its 4 Te, Ag2 shares an edge with 1 Ti, and corners with 12 Ag (Ag–Te–Ag 107 to 111°) and 2 Ti. Through its 4 Te, Ti shares edges with 6 Ag, and corners with 4 Ag.", "The relaxed crystal is itself among the listed phases, one from Alexandria.", "No moments survive from a start with parallel spins.", "The band gap is indirect, from a point near k = (0.44, 0.44, 0) to a point near k = (0.17, 0.17, 1). The least direct gap lies at a point near k = (0.44, 0.44, 0). Here k is in the reciprocal axes of the conventional cell."], "on_the_method": {"known_error": "On compounds with a large volume per atom in our tests, it missed measured formation enthalpies by 0.06 eV per atom and volumes by 1.7% on average. Its competing phases and elements may have used any of our builds. Put on one zero, their energies agreed within 0.13 meV per atom in nine of ten, but about one magnetic run in fifty ended in another state."}}, "run_times": {"relaxation_and_ground_state": ["r²SCAN+rVV10 single point, 3 runs (9 atoms): from 10 s (3×3×3 k-mesh) to 16 s (147 k-points) on 4 vCPUs (AMD EPYC), summing to 42 s.", "r²SCAN+rVV10 relaxation (9 atoms, 32 k-points, 5 steps): 14 s on 4 vCPUs (AMD EPYC).", "r²SCAN+rVV10 single point with band energies, 2 runs (9 atoms, 32 k-points, bands at 41 k-points): 18 to 25 s each on 4 vCPUs (AMD EPYC).", "r²SCAN+rVV10+SOC single point with band energies, 2 runs (9 atoms, 3×3×3 k-mesh): 12 s (bands at 11 k-points) and 12 s (with a search for the band edges over many further k-points) on 16 vCPUs (AMD EPYC).", "Together these used 13 vCPU-minutes."]}}